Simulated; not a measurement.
{"formula": "AgCd2InS4", "space_group": "Cm", "property": "electronic permittivity and Born charges", "method": {"name": "HSE06 perturbation theory, with the ions held, on the structure from r²SCAN+rVV10", "program": "dft", "known_error": "In our tests of HSE06 on 19 crystals without moments, the electronic permittivity was typically 2% from the measured one, and at worst 35% too low."}, "notes": ["The indices and the reflectance, at normal incidence, hold well below the gap and above the vibrations, and the polarisability is by Clausius and Mossotti's relation. A single permittivity is a mean over directions, and the single index and the reflectance follow from the mean electronic permittivity. The principal indices are listed lowest first, and the birefringence is their spread.", "Tensors have x along a and y in the plane of a and b, and a Born tensor is that of the atom at its site's listed position, with a row for each direction of the field. An element's sites are numbered in the structure's order.", "The structure's stability wasn't tested in HSE06.", "The remaining notes are on the crystal's structure and ground state.", "r²SCAN+rVV10 puts Cu's and Ag's filled d levels too high, so such a compound's gap is typically 0.6 to 1.1 eV too narrow, and can close."], "caution": "Some of these results are doubtful; see the notes after them.", "values": {"electronic_permittivity": 5.52, "refractive_index": 2.35, "principal_refractive_indices": [2.342, 2.343, 2.362], "birefringence": 0.019, "reflectance_below_the_gap": 0.162, "electronic_polarisability_Å3_per_formula_unit": 28.3, "electronic_permittivity_tensor": [[5.53, 0, 0.04], [0, 5.49, 0], [0.04, 0, 5.53]], "born_charges_e": [{"site": "Ag", "mean": 1.09, "tensor": [[1.04, 0, -0.01], [0, 1.05, 0], [0.11, 0, 1.16]]}, {"site": "Cd1", "mean": 2.18, "tensor": [[2.45, 0, -0.03], [0, 2.04, 0], [-0.09, 0, 2.04]]}, {"site": "Cd2", "mean": 2.15, "tensor": [[1.98, 0, 0.2], [0, 2.15, 0], [0.22, 0, 2.31]]}, {"site": "In", "mean": 2.82, "tensor": [[2.91, 0, 0.14], [0, 3.06, 0], [0.07, 0, 2.5]]}, {"site": "S1", "mean": -1.99, "tensor": [[-1.8, 0, 0.1], [0, -2.11, 0], [0.13, 0, -2.04]]}, {"site": "S2", "mean": -1.92, "tensor": [[-2.4, 0, 0.11], [0, -1.45, 0], [0.12, 0, -1.9]]}, {"site": "S3", "mean": -2.2, "tensor": [[-2.43, 0, -0.15], [0, -2.04, 0], [-0.19, 0, -2.12]]}, {"site": "S4", "mean": -2.14, "tensor": [[-1.76, 0, -0.37], [0, -2.7, 0], [-0.36, 0, -1.95]]}]}, "structure": {"cell": {"a": 15.053, "b": 4.11, "c": 7.151, "beta": 116.96}, "sites": [["Ag", "2a", 0, 0, 0], ["Cd", "2a", 0.2413, 0, 0.5728], ["Cd", "2a", 0.7507, 0, 0.0965], ["In", "2a", 0.4919, 0, 0.5238], ["S", "2a", 0.1868, 0, 0.1893], ["S", "2a", 0.4279, 0, 0.7795], ["S", "2a", 0.6784, 0, 0.6935], ["S", "2a", 0.9433, 0, 0.2934]], "relaxed_in": "r²SCAN+rVV10", "starting_structure": "a calculated one from the Materials Project"}, "ground_state": {"method": "r²SCAN+rVV10", "program": "dft", "energy_above_hull_meV_per_atom": 27, "magnetic_order": "none"}, "notes_on_the_results": {"notes": ["Those differ slightly, which adds to the error of any difference between the runs, and can by itself fail a check.", "The field's first k-mesh was too coarse, so HSE06's response is from a finer one.", "Where the gap without exact exchange is narrow or closed, as it is here, HSE06's electronic permittivity can be far off."]}, "run_times": {"this_property": ["HSE06 single point (8 atoms, 48 k-points): 21 s on 16 vCPUs (AMD EPYC).", "HSE06 DFPT permittivity and Born charges with their ground state (8 atoms, 48 k-points): 18 min on 16 vCPUs (AMD EPYC).", "HSE06 DFPT permittivity and Born charges with their ground state (8 atoms, 225 k-points, further k-points of its own for the field's response): 4.2 min on 32 vCPUs (AMD EPYC).", "Together these used 7.1 vCPU-hours."]}}